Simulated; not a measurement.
{"formula": "FeCu5Al2", "space_group": "P4/mmm", "property": "magnetic moments under pressure", "method": {"name": "r²SCAN, from cells of slightly less and more volume with the shape and atoms relaxed, at 0 K", "program": "dft", "known_error": "In our tests of r²SCAN on three strongly magnetic metals, the net moment's fall with pressure was within 12% of the measured one in two of them, but three times too small in YFe₂, and in 29 crystals whose d ln m/d ln V was 1 or more, another meta-GGA found no magnetic order in half, and typically differed by a factor of two in the rest."}, "notes": ["The remaining notes are on the crystal's structure and ground state.", "r²SCAN puts the magnetic metals Cr, Fe and Co too low in energy beside many of their compounds, so one that has been made can seem unstable, most of all where that element is among its competing phases.", "r²SCAN can give a metal moments that are too large, or that the real one lacks, and can choose the wrong order."], "caution": "The crystal's structure or ground state is in some doubt; see the notes after the results.", "values": {"log_moment_slope_with_log_volume": 0.82, "hydrostatic_bulk_modulus_GPa": 148}, "structure": {"cell": {"a": 3.713, "c": 7.066}, "sites": [["Fe", "1a", 0, 0, 0], ["Cu", "1d", 0.5, 0.5, 0.5], ["Cu", "4i", 0, 0.5, 0.2518], ["Al", "1b", 0, 0, 0.5], ["Al", "1c", 0.5, 0.5, 0]], "relaxed_in": "r²SCAN", "starting_structure": "a calculated one from the Open Quantum Materials Database"}, "ground_state": {"method": "r²SCAN", "program": "dft", "energy_above_hull_meV_per_atom": 63, "magnetic_order": "ferromagnetic"}, "notes_on_the_results": {"notes": ["With 2% less and more volume (steps of 0.02 in ln V), and the shape and atoms relaxed, in the same magnetic order, the pressure changes by +3.09 and −2.82 GPa, which is a bulk modulus of 148 GPa. Each 1% of volume changes a by 0.34% and c by 0.32%.", "The integral of the spin density's size, which is 0.40 μB per atom, changes by −1.69% when squeezed and by +1.61% when stretched, so d ln m/d ln V is 0.82. The net moment changes by −0.035 and +0.032 μB per formula unit.", "The remaining notes are on the crystal's structure and ground state.", "The crystal's relaxation moved far from the starting structure."]}, "run_times": {"this_property": ["r²SCAN relaxation in a fixed cell, 7 runs (8 atoms, 968 k-points, spin-polarised): from 15 s (1 step) to 22 s (3 steps) on 16 vCPUs (Intel Xeon), summing to 2.2 min."]}}